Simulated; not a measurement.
{"property": "core-level binding energies and their shifts (XPS)", "surface": "fluorinated monoclinic HfO₂(001), with 7.6 bridging F per nm²", "species": "Hacac (acetylacetone (enol)), adsorbed whole. 1 of its O is bonded to 1 Hf of the surface.", "structure_from": "r²SCAN+rVV10 in our DFT code relaxed it, after a search with a learned potential. It's the lowest structure found in which the adsorbate stays whole, and its reactions, which may lead lower, weren't searched for. In that functional it lies at -1.58 eV from the clean slab and the free adsorbate.", "series": ["Core levels after adsorption of Hacac on monoclinic HfO₂(001), changing how the surface is ended"], "slab": "The slab was cut from the bulk crystal, with 4 trilayers, of which the lowest is held. Water was split on it, at places that were sought with the learned potential PET-MAD and ranked in r²SCAN+rVV10, and each OH was then replaced by F. Its back has the same ending, which is held too. Here its cell has 16 F, 58 O, 32 Hf, 5 C and 8 H in all, on 1.06 nm², which makes 0.95 of the added species per nm². A form in which half of the F have changed places with O is lower by about 0.01 eV for each F. The clean face is metastable, as a rearranged form of a slab of 104 atoms lies about 0.2 eV lower in r²SCAN+rVV10.", "definition": "A binding energy is the energy that takes one electron out of that atom's core shell, with the other electrons relaxed and the nuclei held, as in the main line of an X-ray photoelectron spectrum (XPS). It counts from the clean face's vacuum level, with the substrate's own lines held where they are on the clean face, as spectra are aligned in practice. A measured spectrum counts from the sample's Fermi level, and so lies several eV lower, so it's the distances between the lines here, the substrate's included, that compare with one. A shift is this line less the other, so that a positive one is a higher binding energy. Its initial-state part is the change in the depth of the shell's Kohn–Sham level without a hole, and its final-state part is the rest, which is negative where the hole is better screened. Satellites, multiplets and vibrations are left out.", "method": "Plane-wave PAW DFT in VASP 6.6.1, in r²SCAN, HSE06 and PBEsol, all on that one structure, with a cutoff of 450 eV, real-space projectors, Gaussian smearing of 0.05 eV, the Γ point, and the Coulomb kernel cut off across the vacuum. The PAW files are F, O, Hf_sv_GW, C and H. Each energy is the difference of two self-consistent total energies, with and without the hole (ΔSCF). The hole is spherical and has no spin, and the rest of the core is frozen. The runs have no spin. The electron leaves the slab. Our own classical correction turns the thin slab, with a hole in every cell, into a thick solid with one hole. It treats the hole as a charge in a layered dielectric (after Komsa and Pasquarello, Phys. Rev. Lett. 110, 095505, 2013), whose permittivity is the slab's own answer to a field in r²SCAN. With a hole the bands' fillings are held, with few or no empty bands, so VASP's warnings of too few bands and of their order are expected. The energy is minimised until a step gains under 3 meV, or for at most 16 steps (twice, if those still gain over 30), in PBEsol from the ground state's orbitals, and then in each other functional from the last one's. That aims at the state which grows out of the ground state, though where the hole pulls an empty level down, electrons can drift into it. Charges are Bader's, from critic2, and count the hole's own. They're only a rough guide to a shift, since a hole makes its atom's basin swell, and the border between two atoms of one element moves easily. So a species' gain of Bader electrons overstates what the hole draws from the slab, most of all where its atom is bonded to the surface. A bond here is a distance within about 0.4 Å of the sum of two covalent radii.", "scale": "The calculation gives only differences, so each functional is made to match one measured line of each element, which no shift depends on: O 1s at 539.9 eV in H2O gas (as given by Ozaki et al., 2016); C 1s at 290.84 eV in CH4 gas (as given by Wang and Chong, 2025); Hf 4f7/2 at 14.2 eV from the Fermi level in hafnium (as given by the X-Ray Data Booklet), with HSE06 made to match r²SCAN on HfCl4 gas instead. ", "known_errors": "Our lab check was on OH, water and small molecules on oxides, half of them on TiO₂. r²SCAN missed 14 measured shifts between two lines of one element in one sample by 0.30 eV on average, or 11% of their mean size (HSE06 by 0.31 eV and PBEsol by 0.29 eV), and by 1.1 at most, and had the right sign in 14 of the 14 of 0.2 eV or more. It missed 4 distances between lines of unlike elements by 0.34 eV on average, or 0.16% (HSE06 by 0.26 eV and PBEsol by 0.53 eV), and by 0.5 at most. That met our own marks. It had no case like this one, with such a species on this sort of substrate, so these values' errors may be larger. A transition metal's own line in a compound is less sure: r²SCAN missed 6 measured shifts of Ti, Cr, Fe and Co between gases by 0.45 eV on average, or 18% (HSE06 by 0.30 eV). The scale of Hf is set in a metallic crystal, and carries over to other materials less well. On such scales r²SCAN's binding energies of gases were off from measurements by -0.1 to +0.1 eV for Sn, -1.2 to -0.3 eV for Ti, -1.1 to -0.3 eV for Cr, +0.3 to +0.4 eV for Fe and +0.2 to +0.9 eV for Co (at most 0.3%), and no other element was tested. A distance between such a line and another element's has that error too, and shifts between like compounds should be surer. On the molecules by which we chose the PAW files, r²SCAN's shifts differed on average from those of all-electron PySCF, whose whole core relaxes, by 0.03 eV for O (2%; 8 molecules; 0.05 eV in the final-state part alone), 0.05 eV for C (1%; 10 molecules; 0.03 eV in the final-state part alone) and 0.04 eV for Hf (2%; 3 molecules; 0.25 eV in the final-state part alone). In tests on a few insulators and semiconductors, a line moved by 0.03 eV on average and 0.16 at most with the holes twice as far apart, at the same coverage (21 holes, in PBEsol); by 0.03 eV on average and 0.10 at most with a thicker slab (9 holes, in PBEsol); by 0.01 eV on average and 0.08 at most with a finer k-mesh (15 holes, in PBEsol); by 0.03 eV on average and 0.13 at most with a cutoff of 600 eV and exact projectors (9 holes, in r²SCAN). Between our thin slabs of one compound, the distance of the substrate's own lines from each other varies by up to about 0.4 eV (0.7 in SrTiO₃). No shift of a surface species from a free molecule was checked against measurements, and such a one also has the error of the face's vacuum level. The lines are for this coverage, and include the field of the species in the other cells. In three PBEsol tests outside metals, a quarter of the coverage moved a line by 0.14 to 0.37 eV, or 14 to 27% of the species' change to the vacuum level. A line also depends on its structure: bonds 0.02 Å shorter moved one molecule's Hf 4f by 0.22 eV.", "substrate": {"about": "Its own lines are of a hole on one atom near the clean slab's middle, which is only 5 Å under its outermost atoms, moved by their initial-state shifts to the mean of that element's atoms there.", "binding_energy_eV": {"Hf 4f7/2": {"r²SCAN": 22.56, "HSE06": 22.59, "PBEsol": 22.15}, "O 1s": {"r²SCAN": 536.44, "HSE06": 536.48, "PBEsol": 536.52}}, "standard_deviation_of_those_atoms'_levels_in_r²SCAN_eV": {"Hf": 0.04, "O": 0.17}, "electronic_permittivity_in_the_slab's_middle_in_r²SCAN": 4.3, "change_of_the_vacuum_level_from_the_clean_face's_in_r²SCAN_eV": -1.47}, "lines": [{"line": "O 1s", "atom": "O1", "which_is": "O in Hacac, bonded to C, and to Hf of the surface", "atoms_like_it_with_itself": 1, "bond_lengths_ang": {"C": [1.28], "surface Hf": [2.2]}, "hydrogen_bonds": ["accepted from O, 1.64 Å from the H"], "height_over_the_clean_face's_outermost_heavy_atom_ang": 1.0, "binding_energy_eV": {"r²SCAN": 538.31, "HSE06": 538.3, "PBEsol": 538.34}, "shifts": [{"from": "the substrate's own line", "eV": {"r²SCAN": 1.87, "HSE06": 1.82, "PBEsol": 1.83}, "initial-state_part_in_r²SCAN_eV": 1.03, "final-state_part_in_r²SCAN_eV": 0.84}, {"from": "free Hacac's O bonded to C", "eV": {"r²SCAN": 1.1, "HSE06": 1.12, "PBEsol": 1.01}, "initial-state_part_in_r²SCAN_eV": 2.29, "final-state_part_in_r²SCAN_eV": -1.19}], "in_r²SCAN": {"bader_charge_without_and_with_the_hole_e": [-1.24, -0.75], "species'_gain_of_bader_electrons_with_the_hole": 0.13, "correction_for_the_hole's_images_already_included_eV": 3.42}}, {"line": "C 1s", "atom": "C2", "which_is": "C in Hacac, bonded to O and 2 C", "atoms_like_it_with_itself": 2, "bond_lengths_ang": {"O": [1.31], "C": [1.38, 1.48]}, "height_over_the_clean_face's_outermost_heavy_atom_ang": 2.5, "doubt": "Its energy was slow to settle, probably as electrons drifted into a level that the hole pulls down. So every functional's value may include some or all of that transfer, and a measured line may be split, or lie higher. ", "binding_energy_eV": {"r²SCAN": 293.51, "HSE06": 293.72, "PBEsol": 293.42}, "shifts": [{"from": "free Hacac's C bonded to O and 2 C (the mean of 2 such atoms, at 292.87 eV in r²SCAN)", "eV": {"r²SCAN": 0.65, "HSE06": 0.67, "PBEsol": 0.56}, "initial-state_part_in_r²SCAN_eV": 1.81, "final-state_part_in_r²SCAN_eV": -1.16}], "in_r²SCAN": {"bader_charge_without_and_with_the_hole_e": [0.57, -0.44], "species'_gain_of_bader_electrons_with_the_hole": 0.12, "range_of_the_like_atoms'_initial-state_shifts_from_this_one_eV": [0.0, 0.09], "correction_for_the_hole's_images_already_included_eV": 3.54}}, {"line": "O 1s", "atom": "O3", "which_is": "O in Hacac, bonded to H and C", "atoms_like_it_with_itself": 1, "bond_lengths_ang": {"H": [1.0], "C": [1.31]}, "hydrogen_bonds": ["donated to O, 1.64 Å from the H"], "height_over_the_clean_face's_outermost_heavy_atom_ang": 1.7, "binding_energy_eV": {"r²SCAN": 539.62, "HSE06": 539.64, "PBEsol": 539.55}, "shifts": [{"from": "the substrate's own line", "eV": {"r²SCAN": 3.18, "HSE06": 3.16, "PBEsol": 3.03}, "initial-state_part_in_r²SCAN_eV": 1.75, "final-state_part_in_r²SCAN_eV": 1.43}, {"from": "free Hacac's O bonded to H and C", "eV": {"r²SCAN": 0.93, "HSE06": 0.98, "PBEsol": 0.83}, "initial-state_part_in_r²SCAN_eV": 1.94, "final-state_part_in_r²SCAN_eV": -1.01}], "in_r²SCAN": {"bader_charge_without_and_with_the_hole_e": [-1.21, -0.78], "species'_gain_of_bader_electrons_with_the_hole": 0.09, "correction_for_the_hole's_images_already_included_eV": 3.47}}, {"line": "C 1s", "atom": "C4", "which_is": "C in Hacac, bonded to 3 H and C", "atoms_like_it_with_itself": 2, "bond_lengths_ang": {"H": [1.09, 1.09, 1.09], "C": [1.49]}, "height_over_the_clean_face's_outermost_heavy_atom_ang": 2.1, "binding_energy_eV": {"r²SCAN": 291.18, "HSE06": 291.26, "PBEsol": 291.1}, "shifts": [{"from": "free Hacac's C bonded to 3 H and C (the one at 290.88 eV in r²SCAN, 1.50 Å from its heavy neighbour)", "eV": {"r²SCAN": 0.3, "HSE06": 0.32, "PBEsol": 0.21}, "initial-state_part_in_r²SCAN_eV": 1.34, "final-state_part_in_r²SCAN_eV": -1.04}], "in_r²SCAN": {"bader_charge_without_and_with_the_hole_e": [-0.01, -1.12], "species'_gain_of_bader_electrons_with_the_hole": 0.08, "range_of_the_like_atoms'_initial-state_shifts_from_this_one_eV": [0.0, 0.2], "correction_for_the_hole's_images_already_included_eV": 3.51}}, {"line": "C 1s", "atom": "C5", "which_is": "C in Hacac, bonded to H and 2 C", "atoms_like_it_with_itself": 1, "bond_lengths_ang": {"H": [1.08], "C": [1.38, 1.41]}, "height_over_the_clean_face's_outermost_heavy_atom_ang": 2.7, "binding_energy_eV": {"r²SCAN": 290.77, "HSE06": 290.82, "PBEsol": 290.79}, "shifts": [{"from": "free Hacac's C bonded to H and 2 C", "eV": {"r²SCAN": 0.63, "HSE06": 0.66, "PBEsol": 0.55}, "initial-state_part_in_r²SCAN_eV": 1.62, "final-state_part_in_r²SCAN_eV": -0.99}], "in_r²SCAN": {"bader_charge_without_and_with_the_hole_e": [0.24, -1.27], "species'_gain_of_bader_electrons_with_the_hole": 0.1, "correction_for_the_hole's_images_already_included_eV": 3.56}}, {"line": "Hf 4f7/2", "atom": "Hf6", "which_is": "surface Hf bonded to 4 O and 2 F, and to O of the species", "atoms_like_it_with_itself": 1, "bond_lengths_ang": {"O": [1.94, 2.06, 2.16, 2.27], "F": [2.11, 2.17], "species O": [2.2]}, "height_over_the_clean_face's_outermost_heavy_atom_ang": -1.0, "binding_energy_eV": {"r²SCAN": 22.68, "HSE06": 22.72, "PBEsol": 22.27}, "shifts": [{"from": "the substrate's own line", "eV": {"r²SCAN": 0.12, "HSE06": 0.13, "PBEsol": 0.12}, "initial-state_part_in_r²SCAN_eV": -0.14, "final-state_part_in_r²SCAN_eV": 0.26}], "in_r²SCAN": {"bader_charge_without_and_with_the_hole_e": [2.68, 2.85], "correction_for_the_hole's_images_already_included_eV": 3.03}}], "agreement_of_the_functionals": {"shifts_whose_sign_they_agree_on": 8, "shifts_whose_sign_they_disagree_on": 0, "their_mean_span": "0.10 eV, or 9% of the shifts' mean size"}, "clean_face's_top_atoms'_binding_energies_in_r²SCAN_eV": ["Hf bonded to 4 O and 2 F, 1.1 Å deep: 22.73", "O bonded to 2 Hf, 0.2 Å deep: 535.68", "Hf bonded to 5 O and 2 F, 1.4 Å deep: 22.87", "O bonded to 3 Hf, 1.7 Å deep: 536.38", "O bonded to 4 Hf, 2.5 Å deep: 536.84"], "structure": {"about": "In Å, with z along the outward normal. The atoms with lines are numbered, and the rest of the species and the slab's nearest atoms follow.", "cell_ang": [[10.179, 0.0, 0.0], [0.0, 10.368, 0.0], [0.0, 0.0, 25.0]], "atoms": ["O1 0.00 0.00 0.00", "C2 1.80 1.51 1.47", "O3 1.02 2.21 0.68", "C4 0.63 -2.07 1.06", "C5 1.64 0.15 1.64", "Hf6 -0.88 -0.35 -1.99", "C 0.73 -0.59 0.86", "C 2.88 2.30 2.11", "H 1.55 -2.54 0.72", "H -0.22 -2.49 0.52", "H 0.53 -2.29 2.13", "H 2.28 -0.37 2.33", "H 2.46 3.20 2.56", "H 3.42 1.72 2.85", "H 3.56 2.62 1.32", "H 0.36 1.57 0.29", "O -2.28 0.75 -1.23", "O 0.45 1.05 -2.72", "F -1.90 -1.88 -0.96", "O -1.40 -1.87 -3.43", "F 0.82 -1.69 -1.78", "O -1.88 0.67 -3.76", "F 3.28 3.33 -1.01", "F 3.23 -1.85 -1.03", "F 0.83 3.63 -1.70", "O 3.00 0.78 -1.22", "F -1.78 3.30 -1.03", "O 3.01 -4.41 -1.23", "O -2.08 -4.42 -1.23", "Hf -2.94 2.13 -2.43", "Hf 2.20 -3.09 -2.45", "Hf 2.16 2.12 -2.39", "Hf -2.90 -3.05 -2.40", "Hf -0.30 1.74 -4.67", "Hf -2.51 -0.87 -5.09"]}, "run_times": ["the ground state of a slab in VASP, in PBEsol and then r²SCAN and then HSE06, with its answer to a field (119 atoms): 1,978 s on 16 vCPUs (Intel Xeon).", "a core hole of a slab in VASP, in PBEsol and then r²SCAN and then HSE06, 6 runs (119 atoms): 1,117 to 2,162 s each on 16 vCPUs (AMD EPYC, Intel Xeon)."]}